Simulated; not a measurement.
{"formula": "V7S8", "space_group": "P-1", "property": "infrared spectrum", "method": {"name": "PBEsol+U (U = 2.4 eV on V), from the harmonic vibrations at Γ and the Born charges", "program": "dft", "known_error": "In our tests of r²SCAN on 200 measured infrared and Raman lines of 41 crystals, half of the frequencies were within 1.6% and nine in ten within 7%, soft ones worst, but no intensity was compared with a measurement; none of those tests was on a magnet or was in PBEsol+U."}, "notes": ["By symmetry, the optical modes are 18Ag, seen in Raman spectra alone; and 24Au, seen in infrared spectra alone.", "Only a few kinds of bond are examined in naming a mode's motion, so it may also stretch others.", "The magnetic order has less symmetry than the atoms, and the modes are averaged over its domains, so any splitting that it causes is left out.", "The lines are at their harmonic, transverse frequencies. Stability away from Γ wasn't calculated. Intensities are areas, averaged over directions and for a mole of the formula as it's written. A relative one has the largest as 100, and is null where symmetry forbids the line. Only the main shares of the kinetic energy are given.", "HSE06, or a U, can also open a gap in a crystal that is really a metal, and an insulator's response then doesn't apply to it.", "The remaining notes are on the crystal's structure and ground state.", "A non-collinear magnetic order, of which none was calculated, may be lower.", "r²SCAN can give a metal moments that are too large, or that the real one lacks, and can choose the wrong order.", "r²SCAN's large moments on V made several metals' volumes over 5% too large in our tests."], "caution": "Some of these results are doubtful; see the notes after them.", "values": {"infrared_active_lines": 24, "strongest_line_cm-1": null}, "structure": {"cell": {"a": 6.925, "b": 7.015, "c": 6.731, "alpha": 58.68, "beta": 75.11, "gamma": 60.7}, "sites": [["V", "1a", 0, 0, 0], ["V", "1c", 0, 0.5, 0], ["V", "1d", 0.5, 0, 0], ["V", "2i", -0.0053, 0.7317, 0.498], ["V", "2i", 0.4914, 0.259, 0.4848], ["S", "2i", 0.1669, 0.0392, 0.2588], ["S", "2i", 0.1694, 0.549, 0.2385], ["S", "2i", 0.334, 0.9603, 0.7484], ["S", "2i", 0.3326, 0.4561, 0.7438]], "relaxed_in": "r²SCAN", "starting_structure": "a calculated one from the Alexandria database"}, "ground_state": {"method": "r²SCAN", "program": "dft", "energy_above_hull_meV_per_atom": 8, "magnetic_order": "ferrimagnetic", "kind_of_order_is_decided_in_this_method": false}, "notes_on_the_results": {"notes": ["In r²SCAN the gap is under 0.3 eV, so the crystal was relaxed again in PBEsol+U, with a U of 2.4 eV on V. These results are for that crystal, and the structure that is given is the one from which it began. The new cell is 0.1% smaller, and its gap on the k-mesh is 0.16 eV. In PBEsol+U the gap is only 0.16 eV, under the 0.3 eV that we ask of an infrared spectrum. So the spectrum's numbers are only as calculated, and none but the number of lines counts as a value.", "The Born charges, as means over directions and each element's atoms, are 1.68 for V and −1.47 for S. A line's dipole needn't follow from the mean Born charges, since their principal values run from −1.28 to 5.11 for V and from −2.16 to −0.38 for S.", "The crystal has no gap in r²SCAN, and a separate run found one of 0.73 eV in HSE06.", "The remaining notes are on the crystal's structure and ground state.", "The magnetic order is undecided, since the lowest states are too close to rank with confidence.", "In its magnetic order, a distortion shifts atoms by up to 0.04 Å, which is averaged out in the structure that is given.", "The ground state's bands, in r²SCAN, touch or overlap only slightly, and that functional can close a real gap."]}, "run_times": {"this_property": ["r²SCAN+U single point, 4 runs (15 atoms, spin-polarised): from 14 s (4×4×4 k-mesh) to 44 s (180 k-points) on 16 vCPUs (AMD EPYC), summing to 2.0 min.", "r²SCAN+U single point, 2 runs (15 atoms, 3×3×3 k-mesh, spin-polarised, light settings): 14 to 20 s each on 4 vCPUs (AMD EPYC).", "r²SCAN+U search for the lowest filling of the orbitals, 2 runs (15 atoms, spin-polarised, light settings): 22 s (12 k-points) and 30 s (18 k-points) on 4 vCPUs (AMD EPYC).", "r²SCAN+U relaxation (15 atoms, 96 k-points, spin-polarised, 6 steps): 41 s on 16 vCPUs (AMD EPYC).", "PBEsol+U single point, 14 runs (15 atoms, spin-polarised): from 13 s (3×3×3 k-mesh, light settings) to 49 s (4×4×4 k-mesh) on 4 vCPUs (AMD EPYC), summing to 7.0 min.", "PBEsol+U single point (15 atoms, 6×6×6 k-mesh, spin-polarised): 39 s on 16 vCPUs (AMD EPYC).", "PBEsol+U search for the lowest filling of the orbitals, 2 runs (15 atoms, 18 k-points, spin-polarised, light settings): 16 to 24 s each on 4 vCPUs (AMD EPYC).", "PBEsol+U relaxation (15 atoms, 96 k-points, spin-polarised, 6 steps): 41 s on 16 vCPUs (AMD EPYC).", "PBEsol+U single point with band energies, 2 runs (15 atoms, 6×6×6 k-mesh, spin-polarised): 35 s (bands at 14 k-points) and 63 s (bands at 260 k-points) on 16 vCPUs (AMD EPYC).", "PBEsol+U DFPT Γ-point phonons, permittivity and Born charges with their ground state (15 atoms, 6×6×6 k-mesh, further k-points of its own for the field's response, spin-polarised): 10 min on 16 vCPUs (AMD EPYC).", "Together these used 4.9 vCPU-hours."]}}